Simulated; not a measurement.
{"formula": "Rh6IrCu", "space_group": "C2/m", "property": "optical response and colour of a metal", "method": {"name": "r²SCAN", "program": "dft", "known_error": "In our tests on 21 metals, its reflectance near 633 nm missed the measured one by 4 percentage points in the median, but by 19 to 28 in copper, TiN and AuAl₂, and in an earlier test by 38 in VN."}, "notes": ["The spectrum is that of independent particles, without local fields or spin–orbit coupling. The free electrons' damping isn't calculated, but taken as 0.1 eV. The transitions between bands are smeared by 0.1 eV, and their lifetimes, which would smooth peaks and dips, are left out.", "A reflectance is a flat surface's at normal incidence, and the colour is that of its mirror reflection in daylight. They and ε are means over polarisations. The film is free-standing and has that mean ε, and the sunlight is AM1.5G. The sphere is far smaller than the wavelength, and a value for a range is a mean over photon energy.", "The lowest plasmon is taken as the first energy at which ε₁ rises through zero with an ε₂ under 2, or under 5 if that zero is sharp. The strongest peak of energy loss can lie far higher. Over 8 eV ε₁ often grazes zero, so the plasmon can be many eV wide, and another zero could have counted. Its energy hasn't been tested against measurement."], "structure": {"cell": {"a": 8.446, "b": 3.788, "c": 7.594, "beta": 116.75}, "sites": [["Rh", "4i", 0.2465, 0, 0.8716], ["Rh", "4i", 0.2522, 0, 0.3781], ["Rh", "4i", 0.4984, 0, 0.7527], ["Ir", "2a", 0, 0, 0], ["Cu", "2c", 0, 0, 0.5]], "relaxed_in": "r²SCAN", "starting_structure": "a calculated one from the Alexandria database"}, "values": {"unscreened_plasma_energy_of_free_electrons_eV": 4.57, "least_unscreened_plasma_energy_over_polarisations_eV": 4.47, "polarisation_of_plasmon_and_onset": "none, as they are those of the mean ε", "lowest_plasmon_eV": 8.89, "interband_onset_eV": null, "reflectance_percent": {"450 nm": 76, "550 nm": 80, "633 nm": 82, "650 nm": 82}, "permittivity_at_633_nm": {"ε1": -36, "ε2": 32}, "interband_ε2": {"0.5 eV": 273, "0.75 eV": 195, "1 eV": 125, "1.25 eV": 81, "1.5 eV": 54, "2 eV": 31, "3 eV": 16, "5 eV": 4.4}, "plasmonic_quality_−ε1/ε2_at_633_nm": 1.1, "colour_CIELAB": {"L*": 92, "a*": 0, "b*": 3, "C*": 3}, "sunlight_absorbed_by_an_opaque_piece_percent": 18, "daylight_through_a_10_nm_film_percent": 10, "width_of_hyperbolic_range_eV": 0.0, "absorption_of_a_small_sphere_in_water_um2_per_um3": {"400 to 700 nm": 6.8, "700 to 1350 nm": 1.3}, "mean_interband_ε2_from_800_to_2500_nm": 136}, "ground_state": {"method": "r²SCAN", "program": "dft", "energy_above_hull_meV_per_atom": 20, "magnetic_order": "none"}, "notes_on_the_results": {"notes": ["The free electrons' plasma energy is 4.57 eV (4.8 nearly perpendicular to the bc plane, 4.5 along b and 4.5 at 5° from c). With the transitions between bands, the lowest plasmon lies at 8.89 eV, where the mean ε₁ rises through zero and ε₂, with the free electrons' part, is 1.8.", "The mean ε₂ of the transitions between bands is already over 1 at 0.3 eV, the lowest energy that is looked at, so no onset is given. A clear window, in which it stays under 1 just above the plasmon, is looked for only where the plasmon lies under 5 eV.", "The absorption of a small sphere of it in water has no strong, clear peak between 0.5 and 5 eV, but rises to 86 μm² per μm³ by 5 eV. The sphere's plasmon needs ε₁ near −3.5 and a small ε₂."]}, "run_times": {"this_property": ["r²SCAN single point with independent-particle optics (8 atoms, 540 k-points, 141 bands, k·p interpolation between the k-points): 2.2 min on 4 vCPUs (AMD EPYC)."]}}